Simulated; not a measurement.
{"formula": "ZnS", "space_group": "P3m1", "property": "refractive index and optical absorption", "method": {"name": "r²SCAN by independent particles, moved to HSE06's gap, without excitons, local fields, phonons or spin–orbit coupling", "program": "dft", "known_error": "In our tests on 54 crystals with direct gaps over 1.2 eV, it missed the refractive index measured below the gap by 3% on average, while Abbe numbers were about a quarter too high, and absorption near the edge was often only half the measured."}, "notes": ["The onsets share the error of HSE06's gap. In our tests on 150 semiconductors to which it gave 1 to 4 eV, HSE06 missed the measured gap by 0.3 eV on average, and was up to about 1 eV too narrow in ionic ones.", "The remaining notes are on the crystal's structure and ground state.", "The gap in r²SCAN is typically 20 to 30% too narrow, by our tests."], "structure": {"cell": {"a": 3.81, "c": 56.043}, "sites": [["Zn", "1a", 0, 0, 0], ["Zn", "1a", 0, 0, 0.1112], ["Zn", "1a", 0, 0, 0.2778], ["Zn", "1a", 0, 0, 0.389], ["Zn", "1a", 0, 0, 0.6112], ["Zn", "1a", 0, 0, 0.7778], ["Zn", "1b", "1/3", "2/3", 0.0556], ["Zn", "1b", "1/3", "2/3", 0.2222], ["Zn", "1b", "1/3", "2/3", 0.4445], ["Zn", "1b", "1/3", "2/3", 0.5557], ["Zn", "1b", "1/3", "2/3", 0.7222], ["Zn", "1b", "1/3", "2/3", 0.8889], ["Zn", "1c", "2/3", "1/3", 0.1667], ["Zn", "1c", "2/3", "1/3", 0.3334], ["Zn", "1c", "2/3", "1/3", 0.5001], ["Zn", "1c", "2/3", "1/3", 0.6667], ["Zn", "1c", "2/3", "1/3", 0.8333], ["Zn", "1c", "2/3", "1/3", 0.9445], ["S", "1a", 0, 0, 0.0696], ["S", "1a", 0, 0, 0.2361], ["S", "1a", 0, 0, 0.3473], ["S", "1a", 0, 0, 0.5696], ["S", "1a", 0, 0, 0.7361], ["S", "1a", 0, 0, 0.9584], ["S", "1b", "1/3", "2/3", 0.0139], ["S", "1b", "1/3", "2/3", 0.1806], ["S", "1b", "1/3", "2/3", 0.4028], ["S", "1b", "1/3", "2/3", 0.5141], ["S", "1b", "1/3", "2/3", 0.6806], ["S", "1b", "1/3", "2/3", 0.8472], ["S", "1c", "2/3", "1/3", 0.1251], ["S", "1c", "2/3", "1/3", 0.2917], ["S", "1c", "2/3", "1/3", 0.4584], ["S", "1c", "2/3", "1/3", 0.6251], ["S", "1c", "2/3", "1/3", 0.7917], ["S", "1c", "2/3", "1/3", 0.9029]], "relaxed_in": "r²SCAN", "starting_structure": "a calculated one from the Materials Project"}, "values": {"refractive_index_at_long_wavelengths": 2.28, "electronic_permittivity": 5.21, "refractive_index_at_589_nm": 2.37, "birefringence_at_long_wavelengths": 0.004, "birefringence_at_589_nm": 0.005, "abbe_number": 20, "onset_of_direct_absorption_at_1_per_μm_eV": 3.42, "onset_above_band_gap_eV": 0.03, "onset_of_direct_absorption_at_10_per_μm_eV": 4.6, "direct_absorption_at_589_nm_per_μm": 0, "efficiency_of_an_ideal_solar_cell_0.5_μm_thick_by_direct_absorption_percent": 1.6}, "measured": ["Measured on ZnS (phase not stated): electronic permittivity 5.1 (from n squared).", "Measured on ZnS (phase not stated): electronic permittivity 5.07 (square of refractive index, labelled sodium D line).", "Measured on ZnS (phase not stated): electronic permittivity 5.13.", "Measured on ZnS (phase not stated): refractive index 2.356 (Ag-activated).", "Measured on ZnS (cubic, F-43m): refractive index 2.4 (at 632 nm, 298 K).", "Measured on ZnS (β, cubic, F-43m): refractive index 2.368 (single crystal, at 589 nm).", "Measured on ZnS (wurtzite, P63mc): size of the birefringence 0.004 (single crystal, at 1400 nm).", "Measured on ZnS (wurtzite, P63mc): size of the birefringence 0.02."], "ground_state": {"method": "r²SCAN", "program": "dft", "energy_above_hull_meV_per_atom": 0, "magnetic_order": "none"}, "notes_on_the_results": {"notes": ["Every transition is moved up by 0.67 eV, which makes the least direct gap 3.39 eV, as in HSE06. That is also its band gap.", "The transition across r²SCAN's least direct gap, at Γ, is allowed: its Kane energy 2|p|²/m is 11.09 eV, as a mean over polarisations. That is summed over the 7 transitions within about 0.03 eV of the lowest.", "The polarisations' onsets lie close together: their spread, from where one reaches 1 per μm to where all do, is 0.02 eV.", "Up to 10 eV, the mean ε₂, smoothed by 0.1 eV, has peaks of 15 at 7.1 eV and 8.8 at 8.8 eV."]}, "run_times": {"this_property": ["HSE06 single point with band energies (36 atoms, 36 k-points, bands at 1 k-point): 48 s on 32 vCPUs (AMD EPYC).", "r²SCAN single point with independent-particle optics (36 atoms, 64 k-points, 298 bands, k·p interpolation between the k-points): 51 s on 16 vCPUs (AMD EPYC).", "r²SCAN single point with independent-particle optics (36 atoms, 64 k-points, 1 k-point for the optics, 64 empty bands): 23 s on 16 vCPUs (AMD EPYC).", "Together these used 45 vCPU-minutes."]}}